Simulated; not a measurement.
{"formula": "Ru(NH3)4(HSO3)2", "space_group": "P2_1/c", "property": "spin–orbit splittings at the band edges", "method": {"name": "r²SCAN with spin–orbit coupling", "program": "dft", "known_error": "In our tests on 11 semiconductors with no atom heavier than tellurium, r²SCAN's split-off energies were typically 5% under the measured ones (in Carrier and Wei, arXiv:cond-mat/0403409), while its gaps are usually too narrow, and its spin splittings have had only one test against measurement (Sakano et al., arXiv:1205.3005)."}, "notes": ["The bands, and so the gap, were made self-consistent with spin–orbit coupling, with no atom moved.", "The crystal has an inversion, which with time reversal keeps every level twofold, so no band's spins are split.", "Coordinates of k are in the reciprocal axes of the conventional cell.", "The remaining notes are on the crystal's structure and ground state.", "In a crystal of molecules, the gap in r²SCAN+rVV10 was typically 35 to 45% narrower than by G₀W₀ in our tests."], "values": {"r²SCAN_gap_without_the_coupling_eV": 3.06, "r²SCAN_gap_with_the_coupling_eV": 3.05, "valence_top_at": "zone-boundary point k = (0.5, 0, 0)", "conduction_bottom_at": "Γ", "valence_spin_splitting_meV": 0, "valence_spin_splitting_coefficient_α_eV_Å": 0, "conduction_spin_splitting_meV": 0, "conduction_spin_splitting_coefficient_α_eV_Å": 0}, "structure": {"cell": {"a": 6.148, "b": 6.864, "c": 11.573, "beta": 115.68}, "sites": [["Ru", "2a", 0, 0, 0], ["O", "4e", 0.0507, 0.0956, 0.6425], ["O", "4e", 0.2998, 0.7175, 0.3726], ["O", "4e", 0.3217, 0.6103, 0.0575], ["N", "4e", 0.1735, 0.1878, 0.9176], ["N", "4e", 0.3162, 0.0082, 0.1786], ["H", "4e", 0.0906, 0.1814, 0.3845], ["H", "4e", 0.1776, 0.1194, 0.8404], ["H", "4e", 0.2234, 0.5327, 0.0903], ["H", "4e", 0.3299, 0.1367, 0.2251], ["H", "4e", 0.3469, 0.2193, 0.9808], ["H", "4e", 0.3204, 0.5982, 0.7415], ["H", "4e", 0.4711, 0.501, 0.6673], ["S", "4e", 0.1412, 0.7398, 0.9358]], "relaxed_in": "r²SCAN+rVV10", "starting_structure": "a measured one from the Crystallography Open Database"}, "ground_state": {"method": "r²SCAN+rVV10", "program": "dft", "energy_above_hull_meV_per_atom": 64, "magnetic_order": "none"}, "notes_on_the_results": {"notes": ["Without the coupling, neither edge is a threefold level that lies clear of the other bands, so no split-off energy is given."]}, "run_times": {"this_property": ["r²SCAN single point, 2 runs (54 atoms): 4 s (24 k-points) and 21 s (90 k-points) on 16 vCPUs.", "r²SCAN single point with band energies, 2 runs (54 atoms, 24 k-points): 7 s (bands at 25 k-points) and 31 s (bands at 74 k-points) on 16 vCPUs.", "r²SCAN+SOC single point with band energies (54 atoms, 24 k-points, with a search for the band edges over many further k-points): 25 s on 16 vCPUs (Intel Xeon).", "Together these used 23 vCPU-minutes."]}}